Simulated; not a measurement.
{"formula": "TlCdScTe3", "space_group": "P2_1/m", "property": "electric field gradients and quadrupole couplings", "method": {"name": "r²SCAN+rVV10", "program": "dft", "known_error": "In our tests on 74 crystals, 83 quadrupole couplings of various elements lay typically 10% from the measured ones, and within 25% four times in five, though small ones can be far off."}, "notes": ["The gradients are for atoms at rest. Vzz is the tensor's principal value of largest size. A coupling is the size of eQVzz/h, for the isotope's tabulated quadrupole moment Q (Stone, IAEA, INDC(NDS)-0833, 2021). A site's number counts its element's sites in the structure's order.", "Spin–orbit coupling is left out, which can move the gradients at and beside Tl and Te. In our tests it moved some heavy elements' by next to nothing, and Bi's in Bi₂Se₃ by over half.", "We haven't compared a gradient at Tl with measurement, so the known error doesn't cover it.", "The remaining notes are on the crystal's structure and ground state.", "Without spin–orbit coupling, a narrow gap in r²SCAN+rVV10 of a compound of Sb, Te, Hg or Tl can be too wide as well as too narrow.", "With spin–orbit coupling a gap in r²SCAN+rVV10 is usually too narrow, so it needn't be nearer the real one than the gap without."], "values": {"sites": {"Tl": {"Vzz_1e21_V_per_m2": 7.21, "asymmetry": 0.17}, "Cd": {"Vzz_1e21_V_per_m2": -2.94, "asymmetry": 0.33}, "Sc": {"Vzz_1e21_V_per_m2": 1.04, "asymmetry": 0.17, "Vzz_axis": "at 21° to its shortest bond (to Te)", "isotope": "45Sc", "quadrupole_coupling_size_MHz": 5.56, "highest_NQR_line_MHz": 1.19}, "Te1": {"Vzz_1e21_V_per_m2": 20.3, "asymmetry": 0.21}, "Te2": {"Vzz_1e21_V_per_m2": -5.48, "asymmetry": 0.05}, "Te3": {"Vzz_1e21_V_per_m2": 15.3, "asymmetry": 0.64}}}, "structure": {"cell": {"a": 8.991, "b": 4.331, "c": 10.243, "beta": 106.51}, "sites": [["Tl", "2e", 0.2105, 0.25, 0.2382], ["Cd", "2e", 0.0802, 0.25, 0.6069], ["Sc", "2e", 0.6707, 0.25, 0.1368], ["Te", "2e", 0.1094, 0.25, 0.8834], ["Te", "2e", 0.5439, 0.25, 0.8448], ["Te", "2e", 0.7481, 0.25, 0.4567]], "relaxed_in": "r²SCAN+rVV10", "starting_structure": "a calculated one from the Alexandria database"}, "ground_state": {"method": "r²SCAN+rVV10", "program": "dft", "energy_above_hull_meV_per_atom": 50, "magnetic_order": "none"}, "run_times": {"this_property": ["r²SCAN+rVV10 single point with electric field gradients (12 atoms, 100 k-points): 16 s on 16 vCPUs (Intel Xeon)."]}}